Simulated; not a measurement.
{"formula": "Mn5SnO8", "space_group": "I-4m2", "property": "magnetic ground state among collinear orders", "method": {"name": "r²SCAN+U (U = 1.7 eV on Mn)", "program": "dft", "known_error": "On oxides and halides with a U in our tests, it told rightly whether a magnet has a net moment or is an antiferromagnet in 158 of 184, missed measured ordered moments by 0.3 μB on average, and gave an order to 10 of 11 that really have none. Its competing phases and elements may have used any of our builds. Put on one zero, their energies agreed within 0.13 meV per atom in nine of ten, but about one magnetic run in fifty ended in another state."}, "notes": ["The moments are spins alone, and a site's is that within a sphere whose radius is about 0.4 of its atom's shortest bond.", "A label such as Mn1 counts that element's sites, in the structure's order.", "The values with spin–orbit coupling rest on a further run, with no atom moved and the spins started along c. All the others leave it out."], "caution": "Some of these results are doubtful; see the notes after them.", "values": {"magnetic_order": "antiferromagnetic", "kind_of_order_is_decided_in_this_method": false, "net_moment_μB_per_formula_unit": 0.0, "site_moments_μB": {"Mn1": [3.95, -3.95], "Mn2": [3.83, -3.83], "O2": [0.04, -0.04]}, "with_spin_orbit": {"sizes_of_spin_moments_μB": {"Mn": {"from": 3.82, "to": 3.95}}}, "without_it_on_the_same_k_points": {"sizes_of_spin_moments_μB": {"Mn": {"from": 3.83, "to": 3.95}}}, "list_of_orders": [{"order": "the ground state's order (spins opposed in none of the Mn2–Mn2 pairs at 2.94 Å, all at 3.05 Å and none at 3.21 Å)", "energy_meV_per_magnetic_atom": -25}, {"order": "spins opposed in none of the Mn2–Mn2 pairs at 2.94 Å, all at 3.05 Å and all at 3.21 Å", "energy_meV_per_magnetic_atom": -11.4}, {"order": "spins opposed in all of the Mn2–Mn2 pairs at 2.94 Å, half at 3.05 Å and none at 3.21 Å", "energy_meV_per_magnetic_atom": -11.2}, {"order": "spins opposed in none of the Mn2–Mn2 pairs at 2.94 Å, none at 3.05 Å and all at 3.21 Å", "energy_meV_per_magnetic_atom": -10.1}, {"order": "parallel spins", "energy_meV_per_magnetic_atom": 0}]}, "structure": {"cell": {"a": 6.037, "c": 9.123}, "sites": [["Mn", "2a", 0, 0, 0], ["Mn", "8i", 0.2573, 0, 0.3705], ["Sn", "2c", 0, 0.5, 0.25], ["O", "8i", 0.2296, 0, 0.6242], ["O", "8i", 0.2716, 0, 0.1296]], "relaxed_in": "r²SCAN+U (U = 1.7 eV on Mn)", "starting_structure": "a calculated one from the Materials Project"}, "ground_state": {"method": "r²SCAN+U", "program": "dft", "energy_above_hull_meV_per_atom": 98}, "notes_on_the_results": {"notes": ["By their coarse meshes of k-points, the list's energies can be several meV off.", "Another structure of this formula, one built by analogy in space group R-3m, lies 63 meV per atom below the crystal.", "Spins are parallel out to 2.93 Å, and opposed in all of the Mn2–Mn2 pairs at 3.02 Å and in none at 3.11 Å. The spins form (001) layers 1.2 to 2.2 Å apart, three up and three down.", "This is the lowest state found from 12 collinear starts. The list's distances and energies, per Mn, are from rougher runs with fewer k-points, on the structure relaxed from parallel spins. With the two compared states relaxed and with the full k-points, this state lies 27 meV per Mn below parallel spins. The list leaves out further states, from −7.0 up.", "The electrons with a U may settle in several states, and this is the lowest that a search found in this cell.", "The crystal comes out as a metal with its U, which suits insulators: a U favours moments, and an order of charges or orbitals that would open a gap can be missed."]}}